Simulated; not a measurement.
{"formula": "Hf6Co2Ir", "space_group": "Immm", "property": "magnetic ground state among collinear orders", "method": {"name": "r²SCAN", "program": "dft", "known_error": "On metals of V to Ni other than oxides and halides in our tests, it told rightly whether a magnet has a net moment or is an antiferromagnet in 82 of 96, made strong magnets' net moments 14% too large on average, and gave moments to 13 of 22 that have no magnetic order. Its competing phases and elements may have used any of our builds. Put on one zero, their energies agreed within 0.13 meV per atom in nine of ten, but about one magnetic run in fifty ended in another state."}, "notes": ["The values leave out spin–orbit coupling.", "r²SCAN puts the magnetic metals Cr, Fe and Co too low in energy beside many of their compounds, so one that has been made can seem unstable, most of all where that element is among its competing phases."], "values": {"magnetic_order": "none", "kind_of_order_is_decided_in_this_method": true, "net_moment_μB_per_formula_unit": 0.0}, "structure": {"cell": {"a": 8.471, "b": 8.528, "c": 9.131}, "sites": [["Hf", "8l", 0, 0.3055, 0.2346], ["Hf", "8m", 0.2, 0, 0.1696], ["Hf", "8n", 0.2954, 0.3159, 0], ["Co", "4g", 0, 0.1554, 0], ["Co", "4i", 0, 0, 0.3651], ["Ir", "2b", 0, 0.5, 0.5], ["Ir", "2d", 0.5, 0, 0.5]], "relaxed_in": "r²SCAN", "starting_structure": "a calculated one from the Alexandria database"}, "ground_state": {"method": "r²SCAN", "program": "dft", "energy_above_hull_meV_per_atom": 55}, "notes_on_the_results": {"notes": ["No lower state came from starting with parallel or opposed spins."]}}